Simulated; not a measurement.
{"material": "amorphous Hf₅₀Lu₃₀La₁₂Si₈ oxide", "family": "amorphous high-κ oxides", "design": {"base": "Hf", "second": "Lu", "second_percent": 30, "third": "Si", "third_percent": 8, "fourth": "La", "fourth_percent": 12, "nitrogen": 0}, "nominal_atomic_percent": {"Hf": 17.92, "La": 4.3, "Lu": 10.75, "O": 64.16, "Si": 2.87}, "method": "One cell of this glass, which learned potentials quenched from the melt and DFT then relaxed. One cell's values scatter about the glass's. Springs kept the hot anions from pairing. So fast a quench leaves more disorder than a real glass has, and the composition may really crystallise or unmix. VASP then calculated the cells in r²SCAN+rVV10 at one k-point, without spin. A learned potential proposes how the ions follow a strain or a field, and directions in which it slides are pinned. That can leave one cell's modulus a fifth too high. The moduli are Voigt's averages, an upper bound. Neighbours are counted within 1.32 times the cation's usual distance to its three nearest anions, and their means are over the cations. The mean bond length averages each kind of bond's median. The formation energy is from the elements' crystals and molecules, with no correction. The electrons' responses are plain r²SCAN's. The spectrum is of independent electrons on a finer mesh, with the empty bands raised by HSE06's shift. Tauc's line is fitted where α is 30,000 to 200,000 per cm, and no gap is given where it ends well below the cells' lowest transitions. The index is at 633 nm, from ε∞ in a finite field, with that spectrum's dispersion.", "check_against_measurements": {"summary": "Against measurements on dense films and bulk glasses of oxides and oxynitrides, this method's mean error, and its root-mean-square error in a change, were: density 1% low and 5% (45 cases); Young's modulus 18% low and 21% (29 cases); index 1% high and 3% (34 cases); dielectric constant κ 3% low and 37% (76 cases); Tauc gap 13% low and 23% (31 cases, and 1 with no value). Over amorphous materials of all sorts, they were 1% high and 2% for 50 bond lengths, and 1% high and 13% for 53 coordination numbers. No formation energy or thermal conductivity was compared.", "properties": {"density": {"bar": "met", "least_change_taken_as_resolved": "12%"}, "Young's modulus": {"bar": "missed, with an error in a change of 21% (23% among films), against a bar of 11% and 64% for predicting no change", "least_change_taken_as_resolved": "26%"}, "refractive index": {"bar": "missed, with an error in a change of 4.1% among films, against a bar of 3.5% and 19% for predicting no change", "least_change_taken_as_resolved": "7%"}, "dielectric constant κ": {"bar": "missed, with an error in a change of 37% (45% among films), against a bar of 15% and 90% for predicting no change", "least_change_taken_as_resolved": "57%"}, "Tauc gap": {"bar": "missed, with an error in a change of 23%, against a bar of 9% and 39% for predicting no change", "least_change_taken_as_resolved": "26%"}, "mean bond length": {"bar": "missed, with an error in a change of 2.7% among films, against a bar of 2% and 22% for predicting no change", "least_change_taken_as_resolved": "4%"}, "mean coordination number": {"bar": "missed, with an error in a change of 13% (15% among films), against a bar of 10% and 69% for predicting no change", "least_change_taken_as_resolved": "17%"}}}, "atoms_in_the_cell": {"Hf": 18, "La": 5, "Lu": 11, "O": 66, "Si": 3}, "density_g_per_cm3": 8.412, "youngs_modulus_gpa": 113.495, "mean_coordination": 6.216, "mean_bond_length_angstrom": 2.183, "formation_energy_ev_per_atom": -3.725, "static_dielectric_constant": 17.472, "refractive_index": 2.007, "tauc_gap_ev": 5.723, "bulk_modulus_gpa": 118.55, "shear_modulus_gpa": 42.335, "electronic_dielectric_constant": 3.922, "hse06_gap_between_levels_at_gamma_ev": 5.282, "failures": [], "structure_from_the_learned_potential": {"cubic_cell_side_angstrom": 11.18, "positions_angstrom": {"Hf": [[10.143, 10.588, 0.606], [0.426, 8.952, 3.481], [9.655, 9.03, 6.825], [3.695, 6.861, 0.282], [0.045, 6.73, 0.738], [10.129, 3.33, 0.3], [10.296, 5.883, 8.791], [7.552, 6.306, 10.415], [9.078, 6.805, 4.014], [0.002, 3.843, 3.244], [7.067, 9.976, 9.768], [10.414, 3.592, 6.385], [4.82, 4.464, 9.347], [1.954, 0.512, 3.416], [9.944, 0.705, 4.039], [4.353, 8.131, 8.343], [6.08, 6.627, 2.418], [7.37, 6.016, 7.147]], "La": [[4.523, 0.993, 9.018], [3.895, 3.352, 1.418], [1.109, 8.925, 9.369], [7.361, 0.352, 6.721], [7.131, 1.55, 0.628]], "Lu": [[1.596, 4.135, 9.466], [8.108, 2.971, 8.729], [4.111, 10.152, 0.897], [0.66, 0.841, 7.417], [2.983, 6.276, 3.636], [5.966, 8.332, 5.313], [5.234, 1.054, 3.949], [7.457, 10.121, 2.765], [2.65, 3.845, 5.992], [1.277, 7.015, 6.301], [7.768, 3.354, 3.568]], "O": [[7.655, 5.512, 3.337], [2.593, 10.951, 7.433], [4.957, 0.516, 6.656], [8.095, 7.368, 5.784], [6.007, 2.842, 7.681], [9.252, 10.734, 5.565], [10.808, 8.693, 0.078], [0.579, 4.979, 7.343], [6.415, 5.646, 0.68], [7.504, 8.031, 3.169], [8.522, 6.882, 8.589], [9.496, 6.018, 10.878], [3.346, 11.149, 4.799], [0.95, 2.496, 6.068], [0.558, 11.149, 10.508], [8.096, 9.629, 7.945], [7.363, 0.914, 9.168], [1.107, 2.626, 0.136], [4.225, 9.125, 6.32], [10.597, 3.935, 9.545], [2.876, 5.833, 5.706], [6.493, 10.337, 4.731], [3.252, 4.798, 10.731], [0.523, 10.726, 4.589], [5.391, 9.816, 8.629], [0.382, 1.779, 3.09], [8.179, 10.386, 0.42], [4.22, 5.593, 1.993], [5.606, 10.94, 2.248], [6.633, 4.625, 5.851], [10.852, 7.567, 7.73], [3.015, 0.712, 11.024], [5.606, 11.033, 10.823], [4.689, 6.528, 9.609], [6.026, 2.699, 2.473], [10.444, 8.197, 5.057], [1.917, 4.273, 3.697], [4.99, 7.004, 4.066], [0.791, 6.314, 9.979], [5.749, 7.168, 7.199], [1.846, 10.107, 2.279], [6.828, 2.159, 5.223], [4.892, 8.081, 1.387], [9.374, 3.47, 2.187], [6.794, 4.99, 8.947], [4.472, 3.029, 5.341], [0.184, 4.775, 1.426], [10.45, 7.392, 2.58], [1.707, 1.85, 9.016], [1.807, 7.886, 4.335], [3.347, 8.666, 10.381], [1.962, 7.08, 1.321], [3.366, 3.945, 8.114], [9.695, 2.672, 4.701], [9.759, 2.042, 7.482], [8.202, 0.967, 3.078], [2.456, 7.822, 7.843], [10.032, 10.281, 2.584], [8.231, 3.374, 10.75], [7.03, 8.16, 10.518], [10.321, 5.17, 4.635], [3.474, 1.54, 2.718], [9.767, 1.371, 0.438], [9.024, 4.667, 7.426], [10.953, 10.157, 7.774], [5.173, 2.863, 10.505]], "Si": [[3.739, 10.668, 6.311], [1.558, 1.254, 10.556], [5.89, 3.208, 6.087]]}}, "structure_relaxed_by_dft": {"cubic_cell_side_angstrom": 11.124, "positions_angstrom": {"Hf": [[10.095, 10.535, 0.628], [0.416, 8.932, 3.491], [9.558, 8.932, 6.82], [3.705, 6.836, 0.283], [0.07, 6.695, 0.749], [10.073, 3.324, 0.322], [10.234, 5.853, 8.775], [7.511, 6.289, 10.366], [9.064, 6.783, 4.011], [0.025, 3.824, 3.24], [7.024, 9.951, 9.74], [10.384, 3.59, 6.342], [4.817, 4.429, 9.323], [1.911, 0.541, 3.405], [9.871, 0.731, 4.048], [4.331, 8.098, 8.312], [6.075, 6.602, 2.413], [7.325, 5.97, 7.117]], "La": [[4.469, 1.002, 8.958], [3.796, 3.346, 1.437], [1.101, 8.883, 9.319], [7.311, 0.338, 6.718], [7.057, 1.568, 0.645]], "Lu": [[1.584, 4.104, 9.384], [8.144, 2.947, 8.715], [4.068, 10.146, 0.921], [0.61, 0.76, 7.216], [2.972, 6.258, 3.584], [5.971, 8.283, 5.293], [5.213, 1.033, 3.924], [7.466, 10.076, 2.749], [2.636, 3.812, 5.971], [1.252, 6.964, 6.251], [7.71, 3.361, 3.568]], "O": [[7.649, 5.506, 3.333], [2.558, 10.833, 7.405], [4.909, 0.528, 6.614], [8.083, 7.34, 5.785], [6.005, 2.826, 7.66], [9.185, 10.647, 5.543], [10.755, 8.644, 0.102], [0.632, 4.905, 7.329], [6.392, 5.617, 0.684], [7.499, 7.995, 3.185], [8.476, 6.865, 8.551], [9.459, 5.993, 10.836], [3.303, 11.098, 4.772], [0.937, 2.466, 5.891], [0.501, 11.09, 10.444], [8.006, 9.546, 7.926], [7.371, 0.91, 9.143], [1.112, 2.618, 0.088], [4.207, 9.062, 6.276], [10.484, 3.885, 9.474], [2.868, 5.796, 5.656], [6.448, 10.299, 4.704], [3.235, 4.8, 10.668], [0.516, 10.724, 4.649], [5.354, 9.793, 8.574], [0.339, 1.771, 3.034], [8.134, 10.336, 0.426], [4.235, 5.568, 1.969], [5.627, 10.897, 2.207], [6.605, 4.599, 5.789], [10.793, 7.502, 7.695], [2.96, 0.678, 10.876], [5.552, 11.002, 10.756], [4.719, 6.503, 9.577], [5.941, 2.724, 2.483], [10.406, 8.16, 5.058], [1.988, 4.196, 3.6], [4.983, 6.953, 4.053], [0.801, 6.27, 9.937], [5.721, 7.125, 7.178], [1.739, 10.088, 2.258], [6.813, 2.126, 5.212], [4.888, 8.067, 1.399], [9.338, 3.524, 2.196], [6.778, 4.959, 8.903], [4.455, 2.995, 5.308], [0.222, 4.746, 1.417], [10.419, 7.364, 2.582], [1.613, 1.816, 8.874], [1.822, 7.893, 4.322], [3.335, 8.625, 10.328], [1.977, 7.042, 1.358], [3.384, 3.853, 8.08], [9.633, 2.705, 4.661], [9.721, 2.0, 7.383], [8.148, 1.014, 3.067], [2.445, 7.758, 7.806], [9.954, 10.234, 2.618], [8.17, 3.395, 10.741], [6.99, 8.136, 10.501], [10.365, 5.18, 4.651], [3.463, 1.392, 2.573], [9.705, 1.378, 0.479], [8.996, 4.666, 7.362], [10.839, 10.079, 7.778], [5.134, 2.847, 10.491]], "Si": [[3.71, 10.599, 6.273], [1.506, 1.239, 10.422], [5.873, 3.178, 6.063]]}}, "run_times": ["melt and quench on the learned potential PET-MAD-S 1.6 (with VASP's single points, to correct its pressure), 6 runs (98 to 103 atoms): 8,924 to 11,281 s each on 4 vCPUs (AMD EPYC).", "r²SCAN+rVV10 relaxation in VASP, 6 runs (98 to 103 atoms): 1,290 to 4,189 s each on 16 vCPUs (AMD EPYC).", "r²SCAN response to a field in VASP, 4 runs (98 to 103 atoms): 3,430 to 5,725 s each on 16 vCPUs (AMD EPYC).", "r²SCAN+rVV10 force constants in VASP, 4 runs (98 to 103 atoms): 1,913 to 2,663 s each on 16 vCPUs (AMD EPYC).", "r²SCAN+rVV10 elastic constants in VASP, 6 runs (98 to 103 atoms): 1,036 to 13,062 s each on 16 vCPUs (AMD EPYC, Intel Xeon).", "HSE06 levels in VASP, 4 runs (98 to 103 atoms): 475 to 614 s each on 16 vCPUs (AMD EPYC).", "r²SCAN optical spectrum in VASP, 4 runs (98 to 103 atoms): 771 to 1,232 s each on 16 vCPUs (AMD EPYC, Intel Xeon)."]}